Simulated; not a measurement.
{"formula": "VCo2Pd", "space_group": "R-3m", "property": "Bader charges", "method": {"name": "r²SCAN, with Bader's analysis of the density", "program": "our DFT code", "known_error": "In our tests on over 100 crystals, our DFT code's and VASP's mean charges of an element differed by 0.01 e in the median, and by about 0.3 e at most, in perchlorates, where our DFT code's match a calculation with all the electrons."}, "notes": ["A Bader charge is not an oxidation state: in a salt it's usually smaller, and in an alloy it also counts how the atoms share the space.", "Our own script averages the atoms' charges, and gives any maximum of the density on a bond between two like atoms of a non-metal or metalloid to those atoms.", "Electrons between the atoms, as in an electride, count as an atom's unless the density has a maximum there.", "The remaining notes are on the crystal's structure and ground state.", "r²SCAN puts the magnetic metals Cr, Fe and Co too low in energy beside many of their compounds, so one that has been made can seem unstable, most of all where that element is among its competing phases.", "r²SCAN can give a metal moments that are too large, or that the real one lacks, and can choose the wrong order."], "values": {"mean_charges_e": {"V": 1.13, "Co": -0.26, "Pd": -0.61}, "mean_basin_volumes_Å3": {"V": 9.6, "Co": 12.2, "Pd": 15.3}}, "structure": {"cell": {"a": 5.206, "c": 18.888}, "sites": [["V", "3a", 0, 0, 0], ["V", "6c", 0, 0, 0.2131], ["Co", "18h", 0.1641, 0.8359, 0.5523], ["Pd", "9e", 0.5, 0, 0]], "relaxed_in": "r²SCAN", "starting_structure": "a guess, made by putting other elements into another crystal's structure, and relaxing or resizing it with learned potentials"}, "ground_state": {"method": "r²SCAN", "program": "our DFT code", "energy_above_hull_meV_per_atom": 85, "magnetic_order": "ferrimagnetic"}, "run_times": {"this_property": ["Our DFT code, r²SCAN single point with Bader charges (12 atoms, 675 k-points, spin-polarised): 47 s on 16 vCPUs (Intel Xeon)."]}}